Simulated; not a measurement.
{"property": "binding of a point defect to a dislocation", "host": "CdTe", "host_structure": "zinc-blende", "dislocation": "Frank partial of interstitial type", "burgers_vector": "1/3⟨111⟩, 3.79 Å long", "line": "⟨110⟩", "fault_plane": "{111}", "core": "Cd core", "form": "a bonding that the learned potential proposed", "defect": "Cd vacancy", "series": ["Substitutes for Cd, and its vacancy, at the Frank partial of interstitial type (Cd core) in CdTe, by defect", "Cd vacancy at the dislocations of CdTe, by dislocation"], "definition": "The defect's energy in the perfect crystal less that at its best place found at the core, each over the same cell without it, so that a positive value means attraction. The defect is defined by the atoms added and removed, and may take any shape. The main value has the Fermi level 65% of the way up each method's own gap, which is about as near to the middle as the clean cores stay neutral in HSE06, and on each side the charge that HSE06 makes stable there, among those found. The cores' own bands keep their filling.", "cell": "A periodic cell of 624 atoms, 18.5 Å long along the line, has two straight dislocations of opposite sign, joined by a ribbon of extrinsic stacking fault. Each lies 24 Å from the nearest other, and the cell was strained to cancel its mean stress, except along the line. The two cores are chemically unlike, and can carry opposite charges, which shifts each one's electrostatic potential. One dislocation takes the defect.", "method": "Plane-wave PAW DFT in our DFT code, at 0 K, with no vibrations or spin–orbit coupling. Every run has a cutoff of 330 eV (the middle of its fade, and below the program's default for many elements), with our DFT code's larger frozen core for Cd and Te, and Gaussian smearing of 0.01 eV. r²SCAN relaxed the structures, at its own lattice. The values in HSE06 and a dielectric-dependent r²SCAN hybrid (13.3% exact exchange, which is 1/ε∞ in r²SCAN) are single points on those. Each supercell's energy follows our DFT code's search for lower electronic states, magnetic ones included. The reference is a perfect supercell of 576 atoms with the same length along the line. Forces are under 0.02 eV/Å, at the k-point (¼, ¼, ¼). Charged cells have Kumagai and Oba's correction, with r²SCAN's static permittivity (a mean of 10.7), and the two cells are aligned by the potential at the atoms farthest from the cores. A charge counts only where our own test finds its carriers bound to the defect, and not spread through the cell or along a core. A carrier that only a hybrid's own relaxation would trap is missed.", "search": "At the core the learned potential PET-MAD made 64 relaxations, from unlike sites and from random leaps. At each charge of the main search another learned potential relaxed 44 starts. In 96 more in all, a neighbour had filled the vacancy. DFT relaxed 35 structures: the lowest of those and some sites picked for their strain or bonding, and at other charges its own lowest and some with a bond opened. The perfect crystal was searched likewise, with 13 in DFT.", "known_errors": "This kind of calculation missed its small check against measurements. In Si, r²SCAN binds neutral O 44% and neutral B 90% more strongly than measured, and neutral Au 53% more weakly, though measurements average over sites. A weaker check of sites, mostly against images of nitride alloys, passed with 9 of 10: in eight cases in GaN, AlN and diamond (four from one experiment) r²SCAN puts the solute on the observed side of the core, as its size alone would, and in GaN it picks the dislocation that gathers more Al, but not the one that gathers more Mg. Binding energies in other hosts, and the charge levels, are unchecked. In 15 repeats, a cell with 1.8 times the atoms changed r²SCAN's binding by 0.025 eV (3%) on average, and by up to 0.08 eV (20%) for a charged dopant in GaAs. In 5, a longer line changed it by 0.016 eV (1%) on average. In 29 random cases, two searches from different seeds, one twice as wide and neither with exchanges of atoms, gave main values within 0.05 eV in 25. For a vacancy and an interstitial in SiC they differed by 0.6 and 0.7 eV (19 and 66%). In 6 cases the energy at some charge differed by over 0.1 eV, so the other charges and the levels are less sure. On 67 bindings in 14 semiconductors, r²SCAN in VASP differed by 0.024 eV (2%) on average, and at most by 0.18 eV (43%), for Cu in InP. That leaves out five in which VASP ended in another spin state, and those in which it gave no value. In 58 tests of r²SCAN, PBEsol and RPBE on small cells, these settings gave forces within 0.5% of those at 600 eV with the default cores.", "charge": {"at_the_core": 0, "in_the_perfect_crystal": -2}, "binding_energy_eV": {"r²SCAN": 1.92, "HSE06": 2.16, "dielectric-dependent r²SCAN hybrid": 1.93}, "agreement": "All find attraction. They span 0.24 eV, or 12% of their mean size.", "by_charge": {"+2": {"r²SCAN at the core": "2 Cd + 2 Te at 0.76–3.17 Å from the defect's middle, 0.0 μB, but not stable while the clean core is neutral, so the core itself may hold these carriers", "r²SCAN in the perfect crystal": "1 Te + 3 Cd at 3.54–3.57 Å from the defect's middle, 0.0 μB"}, "+1": {"r²SCAN at the core": "3 Cd + 4 Te at 3.04–3.71 Å from the defect's middle, 1.0 μB, but not stable while the clean core is neutral, so the core itself may hold these carriers", "r²SCAN in the perfect crystal": "not calculated"}, "0": {"r²SCAN at the core": "2 Te + 1 Cd at 2.84–3.53 Å from the defect's middle, 0.0 μB", "r²SCAN in the perfect crystal": "4 Te at 2.18–2.62 Å from the defect's middle, 0.0 μB", "binding_eV": {"r²SCAN": 3.0, "HSE06": 3.04}}, "−1": {"r²SCAN at the core": "leaves electrons in a band", "r²SCAN in the perfect crystal": "4 Te at 2.54–2.59 Å from the defect's middle, 1.0 μB"}, "−2": {"r²SCAN at the core": "changes the other dislocation's bonds, probably by passing carriers to it", "r²SCAN in the perfect crystal": "4 Te at 2.55 Å from the defect's middle, 0.0 μB"}, "−3": {"r²SCAN at the core": "changes the other dislocation's bonds, probably by passing carriers to it", "r²SCAN in the perfect crystal": "not calculated"}}, "charge_levels": {"about": "Transitions between the charges that count, in eV above the perfect crystal's valence edge, so with no shallow, hydrogen-like ones. HSE06 has only the charges that r²SCAN makes stable, or nearly so, in or near its gap, at the core or in the crystal. The core's are given only within the window in which the clean core stays neutral, as judged by the clean array's bands and by opening or forming a bond to trap two carriers, with like trials of one.", "r²SCAN": {"crystal's_gap": 1.17, "in_the_perfect_crystal": {"+2/0": 0.05, "0/−1": 0.14, "−1/−2": 0.3}, "window": [0.67, 1.15], "at_the_core": "none found", "binding_eV_with_the_Fermi_level_at_the_window's_ends": [2.1, 1.14]}, "HSE06": {"crystal's_gap": 1.52, "in_the_perfect_crystal": {"+2/0": 0.34, "0/−2": 0.54}, "window": [0.93, 1.49], "at_the_core": "none found", "binding_eV_with_the_Fermi_level_at_the_window's_ends": [2.32, 1.15]}}, "structures_in_r²SCAN": {"about": "Of the main states. Atoms are given in Å from the middle of the defect, with z along the line, and at the core y normal to {111}. The crystal's nearest neighbours are 2.84 Å apart.", "clean_core": {"period_ang": 4.64, "in_9.27_ang_of_line": {"rings_of_3_4_5_or_7_atoms": {"5": 2, "7": 4}, "atoms_without_their_four_usual_neighbours": {"Cd bonded to 1 Cd and 2 Te": 4}}, "shortest_and_longest_bonds_ang": {"Cd–Te": [2.79, 2.97], "Cd–Cd": [2.66, 2.66]}, "least_and_greatest_bond_angle_deg": [76, 154]}, "at_the_core": {"ang_from_the_core's_middle": 0.6, "side": "level with its middle", "clean_site's_Voronoi_volume_percent_over_the_crystal's": -5.1, "clean_site's_neighbours": {"Cd": 1, "Te": 2}, "electron's_potential_energy_at_the_clean_site_over_the_far_atoms'_eV": 0.15, "nearest_atoms": "2 Te + 1 Cd at 2.84–3.53 Å from the defect's middle", "ang_off_its_site": 0.72, "host_atoms_that_moved_over_0.3_bonds": 1, "moment_added_to_the_cell_muB": 0.0, "atoms": ["Te 1.49 -2.42 0.00", "Te -2.11 -1.31 -2.20", "Cd -3.52 -0.25 0.02", "Te -2.21 -1.33 2.52", "Cd 0.60 1.35 3.38", "Cd 0.51 1.37 -3.47", "Te 3.08 0.83 -2.29", "Te 3.14 0.77 2.36", "Cd 3.09 -1.98 -2.23", "Cd 3.15 -2.05 2.16", "Te 0.15 3.89 -2.27", "Cd -1.41 4.35 0.04", "Te 0.11 3.91 2.41", "Te -3.74 2.73 0.09", "Cd 4.29 1.80 0.01", "Cd -0.37 -0.90 4.79"]}, "in_the_perfect_crystal": {"nearest_atoms": "4 Te at 2.55 Å from the defect's middle", "ang_off_its_site": 0.0, "host_atoms_that_moved_over_0.3_bonds": 0, "moment_added_to_the_cell_muB": 0.0, "charge_correction_eV": 0.24, "atoms": ["Te 1.20 -0.84 -2.08", "Te 1.20 -0.85 2.08", "Te 0.00 2.55 0.00", "Te -2.41 -0.85 0.01", "Cd 1.34 -3.60 -2.32", "Cd -2.68 -3.61 0.00", "Cd 2.51 3.73 0.00", "Cd -3.93 -0.06 -2.17", "Cd 3.84 -0.06 2.32", "Cd -1.25 3.73 2.18", "Cd -1.26 3.73 -2.18", "Cd 1.34 -3.61 2.33", "Cd 3.85 -0.06 -2.33", "Cd 0.09 -0.06 -4.50", "Cd -3.94 -0.06 2.18", "Cd 0.09 -0.06 4.50"]}}, "run_times": ["r²SCAN relaxation of the host alone in the dipole's cell, with a search for lower electronic states, in our DFT code (624 atoms): 90 s on one H100.", "a search of a defect's sites and shapes, with the learned potential PET-MAD, 2 runs (576 to 624 atoms): 225 to 276 s each on 16 vCPUs (AMD EPYC, Intel Xeon).", "r²SCAN relaxation of the defect in the dipole's cell, with a search for lower electronic states, in our DFT code, 35 runs (623 atoms): 88 to 637 s each on one H100.", "relaxations with a learned potential, and not DFT, 17 runs (575 to 623 atoms): 2 to 23 s each on one shared H100.", "HSE06 single point of the defect in the dipole's cell, with a search for lower electronic states, in our DFT code, 2 runs (623 atoms): 192 to 211 s each on one H100.", "HSE06 single point of the host alone in the dipole's cell, with a search for lower electronic states, in our DFT code (624 atoms): 216 s on one H100.", "r²SCAN relaxation of carriers that the clean core traps, in the dipole's cell, with a search for lower electronic states, in our DFT code, 7 runs (624 atoms): 167 to 563 s each on one H100.", "HSE06 single point of carriers that the clean core traps, in the dipole's cell, with a search for lower electronic states, in our DFT code, 2 runs (624 atoms): 215 to 216 s each on one H100.", "r²SCAN relaxation of the host after the guest has left, in the dipole's cell, with a search for lower electronic states, in our DFT code (624 atoms): 131 s on one H100.", "dielectric-dependent r²SCAN hybrid single point of the defect in the dipole's cell, with a search for lower electronic states, in our DFT code (623 atoms): 326 s on one H100.", "dielectric-dependent r²SCAN hybrid single point of the host alone in the dipole's cell, with a search for lower electronic states, in our DFT code (624 atoms): 301 s on one H100.", "r²SCAN relaxation of the host alone in the perfect supercell, with a search for lower electronic states, in our DFT code (576 atoms): 61 s on one H100.", "r²SCAN relaxation of the defect in the perfect supercell, with a search for lower electronic states, in our DFT code, 13 runs (575 atoms): 65 to 539 s each on one H100.", "HSE06 single point of the defect in the perfect supercell, with a search for lower electronic states, in our DFT code, 4 runs (575 atoms): 174 to 282 s each on one H100.", "HSE06 single point of the host alone in the perfect supercell, with a search for lower electronic states, in our DFT code (576 atoms): 135 s on one H200.", "dielectric-dependent r²SCAN hybrid single point of the defect in the perfect supercell, with a search for lower electronic states, in our DFT code (575 atoms): 250 s on one H100.", "dielectric-dependent r²SCAN hybrid single point of the host alone in the perfect supercell, with a search for lower electronic states, in our DFT code (576 atoms): 201 s on one H200."]}